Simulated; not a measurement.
{"formula": "Mg2Rh3Sn", "space_group": "P-3m1", "property": "electric field gradients and quadrupole couplings", "method": {"name": "r²SCAN", "program": "dft", "known_error": "In our tests on 74 crystals, 83 quadrupole couplings of various elements lay typically 10% from the measured ones, and within 25% four times in five, though small ones can be far off."}, "notes": ["The gradients are for atoms at rest. Vzz is the tensor's principal value of largest size. A coupling is the size of eQVzz/h, for the isotope's tabulated quadrupole moment Q (Stone, IAEA, INDC(NDS)-0833, 2021). A site's number counts its element's sites in the structure's order.", "Spin–orbit coupling is left out, which can move the gradients at and beside Sn. In our tests it moved some heavy elements' by next to nothing, and Bi's in Bi₂Se₃ by over half."], "caution": "Some of these results are doubtful; see the notes after them.", "structure": {"cell": {"a": 4.425, "c": 5.389}, "sites": [["Mg", "2d", "1/3", "2/3", 0.1554], ["Rh", "1a", 0, 0, 0], ["Rh", "2d", "1/3", "2/3", 0.6608], ["Sn", "1b", 0, 0, 0.5]], "relaxed_in": "r²SCAN", "starting_structure": "a calculated one from the Open Quantum Materials Database"}, "values": {"sites": {"Mg": {"Vzz_1e21_V_per_m2": 0.04}, "Rh1": {"Vzz_1e21_V_per_m2": 1.95, "asymmetry": 0.0}, "Rh2": {"Vzz_1e21_V_per_m2": -0.74, "asymmetry": 0.0}, "Sn": {"Vzz_1e21_V_per_m2": -0.9, "asymmetry": 0.0}}}, "ground_state": {"method": "r²SCAN", "program": "dft", "energy_above_hull_meV_per_atom": 0, "magnetic_order": "none"}, "notes_on_the_results": {"notes": ["At Rh1, Rh2 and Sn, a coarser mesh of k-points may change the gradient by up to a quarter, or by 0.04 × 10²¹ V/m² where it is small.", "At Mg the asymmetry comes out as 0.00, with Vzz along c (towards a neighbouring Rh), and 25Mg's coupling and highest NQR line as 0.178 and 0.053 MHz. Only Vzz is given as a value, and it shows only that the gradient is near zero, since in a metal so small a one may be mostly the k-mesh's noise."]}, "run_times": {"this_property": ["r²SCAN single point with electric field gradients (6 atoms, 4,500 k-points): 7 s on 16 vCPUs (AMD EPYC).", "r²SCAN single point with electric field gradients (6 atoms, 2,304 k-points): 19 s on 4 vCPUs (AMD EPYC).", "Together these used 3.1 vCPU-minutes."]}}